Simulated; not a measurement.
{"formula": "As2OS2", "space_group": "P1", "property": "band gap under pressure", "method": {"name": "r²SCAN+rVV10, from cells of slightly less and more volume with the shape and atoms relaxed, at 0 K", "program": "dft", "known_error": "In our tests of r²SCAN on nine mostly stiff crystals without moments, the gap's dE/d ln V was on average 1.0 eV from the measured one and its dE/dP 7 meV per GPa, though a soft crystal's error per GPa can be many times that."}, "notes": ["Its molecules, chains or layers are only weakly bound to one another, so the modulus, and any slope per GPa, is rough.", "The remaining notes are on the crystal's structure and ground state.", "The gap in r²SCAN+rVV10 is typically 20 to 30% too narrow, by our tests."], "caution": "The crystal's structure or ground state is in some doubt; see the notes after the results.", "values": {"gap_slope_with_pressure_meV_per_GPa": -120, "gap_slope_with_log_volume_eV": 2.13, "least_direct_gap_slope_with_log_volume_eV": 1.97, "hydrostatic_bulk_modulus_GPa": 17.8}, "structure": {"cell": {"a": 4.366, "b": 5.495, "c": 9.51, "alpha": 64.83, "beta": 88.56, "gamma": 90.78}, "sites": [["As", "1a", 0, 0, 0], ["As", "1a", 0.0965, 0.1688, 0.4786], ["As", "1a", 0.6151, 0.3401, 0.215], ["As", "1a", 0.7988, 0.5123, 0.6938], ["O", "1a", 0.2179, 0.308, 0.2747], ["O", "1a", 0.7067, 0.206, 0.4188], ["S", "1a", 0.109, 0.4476, 0.9024], ["S", "1a", 0.168, 0.5624, 0.5065], ["S", "1a", 0.6249, 0.9457, 0.1869], ["S", "1a", 0.6912, 0.063, 0.7906]], "relaxed_in": "r²SCAN+rVV10", "starting_structure": "a calculated one from the Alexandria database"}, "ground_state": {"method": "r²SCAN+rVV10", "program": "dft", "energy_above_hull_meV_per_atom": 52, "band_gap_eV": 1.24, "magnetic_order": "none"}, "notes_on_the_results": {"notes": ["With 2% less and more volume (steps of 0.02 in ln V), and the shape and atoms relaxed, the pressure changes by +0.38 and −0.33 GPa, which is a bulk modulus of 17.8 GPa. Each 1% of volume changes a by 0.36%, b by 0.35% and c by 0.14%, and the angles too.", "The r²SCAN+rVV10 gap changes by −42 meV when squeezed and by +43 meV when stretched, so dE/d ln V is 2.13 eV and dE/dP is −119.6 meV per GPa.", "The least direct gap changes by −39 meV when squeezed and by +40 meV when stretched, so its dE/d ln V is 1.97 eV and its dE/dP is −110.5 meV per GPa.", "The remaining notes are on the crystal's structure and ground state.", "The crystal's relaxation moved far from the starting structure."]}, "run_times": {"this_property": ["r²SCAN+rVV10 relaxation in a fixed cell, 11 runs (10 atoms, 196 k-points): from 23 s (3 steps) to 71 s (7 steps) on 16 vCPUs (Intel Xeon), summing to 9.1 min.", "r²SCAN+rVV10 single point with band energies, 3 runs (10 atoms): from 6 s (48 k-points, bands at 83 k-points) to 15 s (48 k-points, bands at 106 k-points) on 16 vCPUs, summing to 34 s.", "Together these used 2.6 vCPU-hours."]}}